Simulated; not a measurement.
{"formula": "CaSi2O5", "space_group": "C2/c", "property": "the elastic constants, and the bulk, shear and Young's moduli, in a hybrid", "method": {"name": "small strains in a hybrid, starting from the crystal as relaxed in r²SCAN0", "program": "dft", "run_in": "r²SCAN0", "as_run": ["The DFT code strained the relaxed crystal in r²SCAN0. Its stresses are corrected for a coarse k-mesh by runs of r²SCAN."], "by_quantity": ["bulk modulus: r²SCAN0, Hill's mean"], "in_general": "The crystal is strained slightly along each independent direction, in the hybrid that relaxed it and its own magnetic order. Each cell's atoms are relaxed on a coarse k-mesh, and r²SCAN's change of stress on a fine one corrects for that, except in a magnetic or correlated insulator, or where a strain nearly closes r²SCAN's gap. The moduli are Hill's means at 0 K. The DFT code relaxes the crystal and each strained cell's atoms, and gives the stresses. Our own scripts combine them and fit the constants."}, "notes": ["The DFT code strained the relaxed crystal in r²SCAN0. Its stresses are corrected for a coarse k-mesh by runs of r²SCAN."], "caution": "Some of these results are doubtful; see the notes after them.", "values": {"bulk_modulus_in_GPa": 192, "shear_modulus_in_GPa": 82, "Young's_modulus_in_GPa": 216}, "structure": {"cell": {"a": 6.318, "b": 8.346, "c": 6.528, "beta": 113.36}, "sites": [["Ca", "4e", 0, 0.3286, 0.25], ["Si", "4a", 0, 0, 0], ["Si", "4e", 0, 0.6861, 0.25], ["O", "4e", 0, 0.0587, 0.25], ["O", "8f", 0.0954, 0.2, 0.6038], ["O", "8f", 0.198, 0.4327, 0.9125]], "relaxed_in": "r²SCAN0", "starting_structure": "a guess that was made from an entry of the Crystallography Open Database, and that a learned potential may have relaxed"}, "notes_on_the_results": {"notes": ["Elastic constants in GPa (atoms relaxed under strains of about 1%, x along a and y in the plane of a and b): C₁₁ = 294, C₁₂ = 97.2, C₁₃ = 102, C₂₂ = 445, C₂₃ = 127, C₃₃ = 403, C₄₄ = 31.8, C₅₅ = 121, C₆₆ = 103, C₁₅ = 56.2, C₂₅ = 10.3, C₃₅ = −8.0, C₄₆ = 31.5.", "A polycrystal, by Hill's mean: bulk modulus 192 GPa, shear modulus 82.5 GPa, Young's modulus 216 GPa, Poisson's ratio 0.31. The crystal is so anisotropic that the mean is only a rough guide, since Reuss's and Voigt's bounds put the shear modulus between 59.3 and 106 GPa.", "Held at r²SCAN0's lattice and not its own, and with its atoms relaxed, r²SCAN gives a bulk modulus of 193 GPa and a shear modulus of 62.4 GPa."]}, "run_times": {"this_calculation": ["r²SCAN relaxation in a fixed cell for the elastic constants, 9 runs (16 atoms, 120 k-points): from 7 s to 16 s (both of those: 5 steps) on 16 vCPUs, summing to 1.8 min.", "r²SCAN0 relaxation in a fixed cell for the elastic constants, 8 runs (16 atoms, 3×3×3 k-mesh): from 10 s (3 steps) to 28 s (4 steps) on 16 vCPUs, summing to 2.0 min.", "r²SCAN single point for the elastic constants, 16 runs (16 atoms): from 6 s (3×3×3 k-mesh) to 16 s (120 k-points) on 4 vCPUs (AMD EPYC), summing to 2.6 min.", "Together these used 71 vCPU-minutes."]}}